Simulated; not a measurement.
{"formula": "La2Pd3Zn4Sn", "space_group": "P-4m2", "property": "Mössbauer parameters", "of": {"nucleus": "119Sn"}, "method": {"name": "r²SCAN", "program": "dft", "known_error": "In our tests its isomer shifts missed 27 measured ones by 0.12 mm/s on average, and its splittings were typically a quarter off, and too large for tin(II)."}, "notes": ["The parameters are for atoms at rest. Velocities are for the γ ray of 23.87 keV. The splitting has the sign of eQVzz, for the excited level's tabulated quadrupole moment Q of −132 mb (Stone, IAEA, INDC(NDS)-0833, 2021).", "The isomer shift is against CaSnO₃ or SnO₂, from the density at the nucleus by a straight line that is fitted to the measured shifts of 27 sites. How well it ranks similar crystals hasn't been tested.", "Spin–orbit coupling is left out, which can move the gradients at and beside Sn. In our tests it moved some heavy elements' by next to nothing, and Bi's in Bi₂Se₃ by over half."], "structure": {"cell": {"a": 4.263, "c": 11.063}, "sites": [["La", "2g", 0, 0.5, 0.2571], ["Pd", "1a", 0, 0, 0], ["Pd", "2g", 0, 0.5, 0.6276], ["Zn", "1c", 0.5, 0.5, 0.5], ["Zn", "1d", 0, 0, 0.5], ["Zn", "2g", 0, 0.5, 0.8557], ["Sn", "1b", 0.5, 0.5, 0]], "relaxed_in": "r²SCAN", "starting_structure": "a calculated one from the Alexandria database"}, "values": {"sites": {"Sn": {"isomer_shift_mm_per_s": 1.74, "quadrupole_splitting_mm_per_s": 0.93, "Vzz_1e21_V_per_m2": -11.3, "asymmetry": 0, "Vzz_axis": "along c"}}}, "ground_state": {"method": "r²SCAN", "program": "dft", "energy_above_hull_meV_per_atom": 70, "magnetic_order": "none"}, "notes_on_the_results": {"notes": ["By Löwdin's projections, Sn's valence shell holds 1.54 s and 3.43 p electrons, of which the p orbital along the axis of Vzz holds 1.22 electrons, and the two across it 1.10 each on average. These counts move charge from anions to cations, so they compare only between sites with like neighbours, and to about 0.03 electron. In our tests an imbalance of under 0.2 electron followed the gradient poorly. In a few test crystals an s electron was worth about +3.6 mm/s of shift, and a p electron −0.4."]}, "run_times": {"this_property": ["r²SCAN single point with electric field gradients, 2 runs (10 atoms): 22 s (968 k-points) and 29 s (1,960 k-points) on 16 vCPUs (AMD EPYC).", "r²SCAN single point (10 atoms, 432 k-points): 45 s on 4 vCPUs (AMD EPYC).", "Together these used 17 vCPU-minutes."]}}